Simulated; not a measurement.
{"formula": "C13H9BrO", "space_group": "P-1", "property": "refractive index and optical absorption", "method": {"name": "r²SCAN+rVV10 by independent particles, moved to HSE06's gap, without excitons, local fields, phonons or spin–orbit coupling", "program": "dft", "known_error": "In our tests on three crystals of molecules or rare-gas atoms the refractive index was 6 to 9% too high, partly because their relaxed cells are denser than the measured ones."}, "notes": ["Local fields, which are strong in a molecule or a molecular ion, would lower the index most along its bonds, and can halve the birefringence, though they hardly changed a carbonate's.", "The onsets rest on HSE06's gap, which is too narrow in such crystals, and leave out excitons, which lower a real edge and so take back much of that error, or reverse it. In our two tests, that gap lay 0.3 and 0.4 eV above the measured edge of absorption.", "Coordinates of k are in the reciprocal axes of the conventional cell.", "The remaining notes are on the crystal's structure and ground state.", "In a crystal of molecules, the gap in r²SCAN+rVV10 was typically 35 to 45% narrower than by G₀W₀ in our tests."], "values": {"refractive_index_at_long_wavelengths": 1.85, "electronic_permittivity": 3.41, "refractive_index_at_589_nm": 1.91, "refractive_index_at_589_nm_by_polarisation": {"at 4° from b": 1.61, "at 18° from a": 1.95, "at 27° from c": 2.13}, "birefringence_at_long_wavelengths": 0.445, "birefringence_at_589_nm": 0.516, "abbe_number": 18, "onset_of_direct_absorption_at_1_per_μm_eV": 4.01, "onset_above_band_gap_eV": 0.03, "onset_of_direct_absorption_at_10_per_μm_eV": 4.09, "direct_absorption_at_589_nm_per_μm": 0, "efficiency_of_an_ideal_solar_cell_0.5_μm_thick_by_direct_absorption_percent": 0.0}, "structure": {"cell": {"a": 6.045, "b": 7.082, "c": 11.947, "alpha": 97.8, "beta": 97.81, "gamma": 91.15}, "sites": [["C", "2i", 0.0082, 0.1398, 0.1813], ["C", "2i", 0.0246, 0.2657, 0.4975], ["C", "2i", 0.0479, 0.8433, 0.7093], ["C", "2i", 0.1026, 0.2438, 0.3837], ["C", "2i", 0.1099, 0.3382, 0.7078], ["C", "2i", 0.1836, 0.2689, 0.6043], ["C", "2i", 0.2126, 0.2152, 0.1627], ["C", "2i", 0.2448, 0.3337, 0.8106], ["C", "2i", 0.3094, 0.3157, 0.3648], ["C", "2i", 0.3628, 0.3028, 0.2546], ["C", "2i", 0.3952, 0.1929, 0.606], ["C", "2i", 0.4555, 0.2585, 0.8092], ["C", "2i", 0.4675, 0.8137, 0.2916], ["H", "2i", 0.0547, 0.6036, 0.2936], ["H", "2i", 0.1066, 0.9341, 0.8894], ["H", "2i", 0.208, 0.8979, 0.6938], ["H", "2i", 0.1884, 0.3889, 0.8905], ["H", "2i", 0.2568, 0.2036, 0.0772], ["H", "2i", 0.304, 0.8734, 0.291], ["H", "2i", 0.4274, 0.3858, 0.435], ["H", "2i", 0.4552, 0.1373, 0.5275], ["H", "2i", 0.5225, 0.3609, 0.2408], ["O", "2i", 0.1761, 0.7219, 0.497], ["Br", "2i", 0.3535, 0.7395, 0.0506]], "relaxed_in": "r²SCAN+rVV10", "starting_structure": "a measured one from the Crystallography Open Database"}, "ground_state": {"method": "r²SCAN+rVV10", "program": "dft", "energy_above_hull_meV_per_atom": 209, "magnetic_order": "none"}, "notes_on_the_results": {"notes": ["Every transition is moved up by 0.91 eV, which makes the least direct gap 4.01 eV, as in HSE06. The band gap in HSE06 is 3.98 eV, and without phonons nothing is absorbed between the two.", "The transition across r²SCAN+rVV10's least direct gap, at a point near k = (0.08, −0.17, 0.25), is weak: its Kane energy 2|p|²/m is 0.04 eV, as a mean over polarisations. The first transition at that point whose mean Kane energy is 1 eV or more lies 0.58 eV higher. But absorption is strong just above that gap, so the transition across the least direct gap doesn't describe the edge.", "Some polarisation reaches 1 per μm at 4.01 eV, and at 4.27 eV all of them do, a spread of 0.26 eV. The first polarisation lies at 17° from c and the last nearly perpendicular to the ac plane, 86° apart. In between, the strongest absorption falls back to 0.32 per μm, at 4.19 eV.", "Up to 11 eV, the mean ε₂, smoothed by 0.1 eV, has peaks of 5.5 at 4.6 eV, 6.9 at 6.2 eV, 1.3 at 7.8 eV and 1.9 at 9.6 eV."]}, "run_times": {"this_property": ["HSE06 single point with band energies (48 atoms, 12 k-points, bands at 8 k-points): 24 s on 16 vCPUs (AMD EPYC).", "r²SCAN+rVV10 single point with independent-particle optics (48 atoms, 36 k-points, 18-point k-mesh for the optics, 194 bands, k·p interpolation between the k-points): 32 s on 16 vCPUs (AMD EPYC).", "r²SCAN+rVV10 single point with independent-particle optics (48 atoms, 36 k-points, 1 k-point for the optics, 69 empty bands): 26 s on 16 vCPUs (AMD EPYC).", "Together these used 22 vCPU-minutes."]}}